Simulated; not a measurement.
{"formula": "LaAg2O4", "space_group": "I4_1/a", "property": "refractive index and optical absorption", "method": {"name": "r²SCAN by independent particles, moved to HSE06's gap, without excitons, local fields, phonons or spin–orbit coupling", "program": "dft", "known_error": "We have no test on magnets, and in our tests on 54 other crystals with direct gaps over 1.2 eV, it missed the refractive index measured below the gap by 3% on average."}, "notes": ["The onsets share the error of HSE06's gap. We have no test on such magnets, and in our tests on 44 magnetic insulators of 3d metals HSE06 missed the measured gap by 0.7 eV on average.", "Coordinates of k are in the reciprocal axes of the conventional cell.", "The remaining notes are on the crystal's structure and ground state.", "r²SCAN can choose the wrong magnetic order, or give one to a crystal that really has none."], "caution": "Some of these results are doubtful; see the notes after them.", "values": {"refractive_index_at_long_wavelengths": 2.68, "electronic_permittivity": 7.2, "refractive_index_at_589_nm": 2.43, "refractive_index_at_589_nm_by_polarisation": {"across c": 2.22, "along c": 2.8}, "birefringence_at_long_wavelengths": 0.377, "birefringence_at_589_nm": 0.729, "abbe_number": null, "onset_of_direct_absorption_at_1_per_μm_eV": 1.7, "onset_above_band_gap_eV": 0.09, "onset_of_direct_absorption_at_10_per_μm_eV": 1.76, "direct_absorption_at_589_nm_per_μm": 16, "efficiency_of_an_ideal_solar_cell_0.5_μm_thick_by_direct_absorption_percent": 25.9}, "structure": {"origin_choice": 2, "cell": {"a": 6.103, "c": 10.373}, "sites": [["La", "4a", 0, 0.25, 0.125], ["Ag", "8d", 0, 0, 0.5], ["O", "16f", 0.1484, 0.0495, 0.3217]], "relaxed_in": "r²SCAN", "starting_structure": "a guess, made by putting other elements into a known structure and scaling its cell"}, "ground_state": {"method": "r²SCAN", "program": "dft", "energy_above_hull_meV_per_atom": 0, "magnetic_order": "antiferromagnetic"}, "notes_on_the_results": {"notes": ["Every transition is moved up by 1.14 eV, which makes the least direct gap 1.70 eV, as in HSE06. The band gap in HSE06 is 1.61 eV, and without phonons nothing is absorbed between the two.", "The transition across r²SCAN's least direct gap, at a point near k = (0.01, 0.31, 0.65), is weak: its Kane energy 2|p|²/m is 0.03 eV, as a mean over polarisations (0.03 across c and 0.04 along c). No transition at that point up to 3.0 eV higher has a mean Kane energy of 1 eV. But absorption is strong just above that gap, so the transition across the least direct gap doesn't describe the edge.", "The polarisations' onsets lie close together: their spread, from where one reaches 1 per μm to where all do, is 0.03 eV.", "Up to 9 eV, the mean ε₂, smoothed by 0.1 eV, has peaks of 6.6 at 1.9 eV, 11 at 4.1 eV and 4.7 at 7.9 eV.", "Light of 589 nm lies above the direct gap, so the index there is the real part of a complex one, which we haven't tested and which can change fast with the wavelength. The mean index rises by 0.2281 from 656 to 486 nm, for an Abbe number of 6.3, which doesn't count, since the crystal absorbs at or near those wavelengths.", "Sunlight (AM1.5G) offers 25.0 mA/cm² above the band gap of 1.61 eV, of which a film 500 nm thick on a mirror, with no reflection at its front, absorbs 21.5 by direct transitions. With only the radiative loss of a perfect absorber with that gap, a film's efficiency would be 25.9%. That is as uncertain as the absorption near the edge.", "The shift exceeds the gap that it corrects, so the strength of the absorption near the edge is uncertain. Where that absorption is strong, the index is uncertain too, even at long wavelengths. In a magnet one shift for all transitions is crude, and those within an ion's own shell, which colour many such crystals, are missing. Its magnetic order, with its orbitals, has less symmetry than the given structure, and so adds to any difference between polarisations. Domains, or warmth, would average that part out. r²SCAN misplaces the f levels of La, so the transitions from or to them are unreliable.", "The order of its spins splits polarisations that the given structure makes alike, so the spread of the onsets is unsure, and the birefringence may owe something to that order.", "The remaining notes are on the crystal's structure and ground state.", "In its magnetic order, a distortion strains the crystal by up to 2.1% and shifts atoms by up to 0.07 Å, which is averaged out in the structure that is given.", "Without a U, the gap in r²SCAN of a compound with moments on an open d shell can be several times too narrow."]}, "run_times": {"this_property": ["HSE06 single point with band energies (14 atoms, 45 k-points, bands at 10 k-points, spin-polarised): 1.9 min on 16 vCPUs (Intel Xeon).", "r²SCAN single point with independent-particle optics (14 atoms, 192 k-points, 96-point k-mesh for the optics, 139 bands, k·p interpolation between the k-points, spin-polarised): 59 s on 16 vCPUs (Intel Xeon).", "r²SCAN single point with independent-particle optics (14 atoms, 192 k-points, 1 k-point for the optics, 43 empty bands, spin-polarised): 27 s on 16 vCPUs (AMD EPYC).", "Together these used 54 vCPU-minutes."]}}